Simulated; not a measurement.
{"material": "P-42₁c Pd₄Se(100) on Pm-3m LaMg(110)", "family": "joints between two conductors", "design": {"substrate": "LaMg", "film": "Pd4Se", "fit": 1}, "method": "One abrupt interface between two stoichiometric slabs in vacuum, at 0 K, with the film strained to the substrate. Each crystal was relaxed beforehand in r²SCAN+rVV10 in VASP. The learned potential PET-MAD ranked its faces and endings, and with D3 chose the arrangement, and but for a ferromagnet set the film's thinning and inner displacements and each slab's far face, which DFT holds as they are. r²SCAN+rVV10 in our DFT code (PAW, 480 eV, dipole correction) relaxed up to 6 Å on each side of the interface, and the same atoms of each slab alone, for up to three pairs of endings. The values are those of the pair with the highest work of separation less what its two cuts cost in the potential.", "check_against_measurements": {"summary": "The works were compared with published values for 30 pairs. The 6 pairs of solid elements, whose values rest on estimated surface energies, were 0.27 J/m² off (root mean square), but the 24 of a metal on a carbide, nitride or boride, mostly measured as liquid drops and then raised by 28% (the median by which the solid metals' calculated surface energies exceed their liquids' measured surface tensions), were 1.3 J/m² too high on average, and their differences hardly beat predicting none (1.15 against 1.26 J/m²). The work functions of 41 faces, nearly all of elements, were 0.31 eV off, and 0.11 eV too low on average. Works between other compounds, and the distance, are unchecked. About a fifth of the library was added after this comparison: most of its magnets, ordered alloys and semimetals, every crystal of over 24 atoms, and those with Pr, Nd or a noble gas.", "properties": {"work of separation": {"bar": "missed, with an error in a change of 1.18 J/m², against a bar of 0.45 and 1.44 for predicting no change", "least_change_taken_as_resolved": "1.45 J/m²"}, "contact potential": {"bar": "missed, with an error in a change of 0.41 eV, against a bar of 0.30 and 0.82 for predicting no change", "least_change_taken_as_resolved": "0.45 eV"}}}, "warnings": ["Nothing tests whether the two crystals would react, or whether this interface could be grown. Other faces, endings or oxygen contents can give very different values."], "caution": "Some of these results are doubtful; see the notes after them.", "substrate": {"formula": "LaMg", "space_group": "Pm-3m", "lattice_lengths_A": [3.963, 3.963, 3.963], "face": "(110)", "cells_in_the_ending": 1, "outer_planes_before_relaxing": "LaMg, LaMg at 2.8 Å", "bare_work_function_eV": 3.38}, "film": {"formula": "Pd4Se", "space_group": "P-42_1c", "lattice_lengths_A": [5.255, 5.255, 5.677], "face": "(100)", "cells_in_the_ending": 1, "outer_planes_before_relaxing": "Se, Pd at 0.7 Å, Pd₂ at 1.3 Å, Pd at 2.0 Å", "bare_work_function_eV": 5.16}, "fit": "3 cells of Pd₄Se(100) on 4 of LaMg(110), with [001] along [1-10], in 88.9 Å² and 115 atoms; the film is strained by +0.6% and −1.3% in the plane and +0.6% along its normal", "values": {"work_of_separation_J_per_m2": 4.1, "shortest_distance_across_A": 2.53, "contact_potential_eV": 1.79}, "standard_errors": {}, "definitions": {"work_of_separation_J_per_m2": "The energy to part the interface into two relaxed slabs, with the film still strained.", "shortest_distance_across_A": "The shortest distance between an atom of the substrate and one of the film.", "contact_potential_eV": "The film's work function less the substrate's, on the bare faces that join."}, "search": ["the learned potential PET-MAD, with D3's dispersion, relaxed 32 placings of 2 pairs of endings, and has a work of separation of 3.06 J/m² for this one", "LaMg ends, before relaxing and in one cell of its face, in LaMg, LaMg at 2.8 Å", "Pd₄Se ends, before relaxing and in one cell of its face, in Se, Pd at 0.7 Å, Pd₂ at 1.3 Å, Pd at 2.0 Å"], "other_endings": ["in the same DFT with Pd₄Se ending in Pd, Pd₂ at 0.6 Å, Pd at 1.3 Å, Se at 2.0 Å, which ranks 0.17 J/m² behind: contact potential +1.49 eV and work of separation 3.93 J/m²"], "bonding": "shortest distance across 2.53 Å (Pd–Mg, the film's atom first); contacts within 1.17 times their covalent radii and 0.7 Å of both atoms' shortest: Pd–Mg 11.3 per nm² at 2.53–3.17 Å, Se–Mg 7.9 per nm² at 2.55–2.96 Å, Pd–La 25.9 per nm² at 2.64–3.25 Å, Se–La 14.6 per nm² at 2.95–3.43 Å", "structure": {"cell_A": [[0.0, 5.605, 0.0], [-15.854, 0.0, 0.0], [0.0, 0.0, 38.4]], "symbols": "La Mg La Mg La Mg La Mg La Mg La Mg La Mg La Mg La Mg La Mg La Mg La Mg La Mg La Mg La Mg La Mg La Mg La Mg La Mg La Mg Pd Pd Pd Pd Se Pd Pd Pd Pd Se Pd Pd Pd Pd Se Pd Pd Pd Pd Se Pd Pd Pd Pd Se Pd Pd Pd Pd Se Pd Pd Pd Pd Se Pd Pd Pd Pd Se Pd Pd Pd Pd Se Pd Pd Pd Pd Se Pd Pd Pd Pd Se Pd Pd Pd Pd Se Pd Pd Pd Pd Se Pd Pd Pd Pd Se Pd Pd Pd Pd Se", "substrate_atoms": 40, "positions_from_the_learned_potential_A": [[-11.89, 5.6, 6.73], [-9.91, 2.79, 6.73], [-11.89, 2.8, 9.44], [-9.91, 0.0, 9.41], [-11.89, 0.0, 12.22], [-9.91, 2.8, 12.22], [-11.79, 3.45, 14.64], [-10.08, 0.62, 15.22], [-11.91, 0.45, 18.48], [-10.16, 3.21, 17.55], [-7.93, 5.6, 6.73], [-5.95, 2.79, 6.73], [-7.93, 2.8, 9.44], [-5.94, 0.0, 9.41], [-7.93, 0.0, 12.22], [-5.95, 2.8, 12.22], [-7.91, 3.32, 14.93], [-5.78, 0.57, 15.3], [-8.04, 0.39, 17.87], [-5.6, 3.59, 17.44], [-3.96, 5.6, 6.73], [-1.98, 2.79, 6.73], [-3.96, 2.8, 9.44], [-1.98, 0.0, 9.41], [-3.96, 0.0, 12.22], [-1.98, 2.8, 12.22], [-3.97, 3.36, 14.8], [-2.17, 0.61, 15.27], [-4.62, 0.84, 18.88], [-2.71, 3.71, 18.21], [-0.0, 5.6, 6.73], [-13.87, 2.79, 6.73], [-0.0, 2.8, 9.44], [-13.87, 0.0, 9.41], [0.0, 0.0, 12.22], [-13.87, 2.8, 12.22], [-0.09, 3.34, 14.78], [-13.77, 0.63, 15.22], [-0.38, 1.21, 18.59], [-13.73, 3.28, 17.05], [-0.98, 2.69, 31.67], [-1.66, 0.07, 31.13], [-15.01, 4.71, 30.97], [-14.42, 1.74, 30.7], [-13.04, 3.64, 30.07], [-0.91, 1.76, 29.15], [-0.52, 4.52, 28.63], [-13.68, 0.0, 28.51], [-14.16, 2.8, 27.98], [-15.59, 0.84, 27.25], [-1.18, 2.78, 26.59], [-1.72, 5.58, 26.05], [-14.93, 4.52, 25.84], [-14.4, 1.71, 25.3], [-12.97, 3.66, 24.65], [-0.97, 1.66, 23.92], [-0.45, 4.47, 23.51], [-13.88, 0.18, 23.19], [-14.03, 2.99, 22.64], [-15.78, 0.29, 21.61], [-0.54, 2.66, 21.41], [-2.0, 4.84, 20.66], [-14.7, 4.33, 19.91], [-14.03, 1.52, 20.31], [-12.39, 3.25, 19.17], [-6.26, 2.69, 31.67], [-6.94, 0.07, 31.13], [-4.44, 4.71, 30.97], [-3.85, 1.74, 30.7], [-2.47, 3.64, 30.07], [-6.19, 1.76, 29.15], [-5.81, 4.52, 28.63], [-3.11, 0.0, 28.51], [-3.59, 2.8, 27.98], [-5.02, 0.84, 27.25], [-6.47, 2.78, 26.59], [-7.0, 5.58, 26.05], [-4.36, 4.52, 25.84], [-3.83, 1.71, 25.3], [-2.41, 3.6, 24.62], [-6.23, 1.69, 23.88], [-5.7, 4.41, 23.27], [-3.08, 5.57, 23.17], [-3.54, 2.79, 22.59], [-5.06, 0.83, 21.94], [-6.64, 2.5, 20.98], [-6.92, 5.26, 20.65], [-4.51, 3.91, 20.1], [-2.69, 1.89, 20.22], [-0.25, 4.06, 17.64], [-11.55, 2.69, 31.67], [-12.23, 0.07, 31.13], [-9.72, 4.71, 30.97], [-9.14, 1.74, 30.7], [-7.76, 3.64, 30.07], [-11.48, 1.76, 29.15], [-11.09, 4.52, 28.63], [-8.39, 0.0, 28.51], [-8.87, 2.8, 27.98], [-10.3, 0.84, 27.25], [-11.75, 2.78, 26.59], [-12.29, 5.58, 26.05], [-9.64, 4.52, 25.84], [-9.11, 1.71, 25.3], [-7.65, 3.62, 24.61], [-11.57, 1.62, 23.97], [-10.95, 4.37, 23.52], [-8.28, 5.52, 23.17], [-8.89, 2.7, 22.65], [-10.28, 0.61, 22.05], [-11.58, 2.53, 21.36], [-12.33, 5.11, 21.16], [-9.59, 4.48, 20.37], [-9.3, 1.64, 20.02], [-7.76, 3.23, 18.82]], "relaxed_positions_A": [[-11.89, 5.6, 6.73], [-9.91, 2.79, 6.73], [-11.89, 2.8, 9.44], [-9.91, 0.0, 9.41], [-11.89, 0.0, 12.22], [-9.91, 2.8, 12.22], [-11.76, 2.54, 14.83], [-9.93, -0.24, 15.45], [-11.82, -0.47, 18.88], [-10.13, 2.45, 17.54], [-7.93, 5.6, 6.73], [-5.95, 2.79, 6.73], [-7.93, 2.8, 9.44], [-5.94, 0.0, 9.41], [-7.93, 0.0, 12.22], [-5.95, 2.8, 12.22], [-7.99, 2.6, 15.0], [-5.99, -0.28, 15.06], [-7.56, 0.24, 18.43], [-3.73, 5.77, 17.92], [-3.96, 5.6, 6.73], [-1.98, 2.79, 6.73], [-3.96, 2.8, 9.44], [-1.98, 0.0, 9.41], [-3.96, 0.0, 12.22], [-1.98, 2.8, 12.22], [-4.02, 2.54, 15.1], [-2.17, -0.32, 15.28], [-5.12, 3.07, 20.07], [-2.06, 3.1, 17.99], [-0.0, 5.6, 6.73], [-13.87, 2.79, 6.73], [-0.0, 2.8, 9.44], [-13.87, 0.0, 9.41], [0.0, 0.0, 12.22], [-13.87, 2.8, 12.22], [0.08, 2.47, 15.27], [-13.5, -0.28, 14.95], [-0.36, 0.54, 19.38], [-14.91, 3.48, 18.47], [-0.9, 2.86, 31.74], [-1.58, 0.25, 31.2], [-14.93, 4.89, 31.04], [-14.34, 1.92, 30.77], [-12.96, 3.82, 30.14], [-0.83, 1.93, 29.22], [-0.44, 4.69, 28.7], [-13.6, 0.18, 28.58], [-14.08, 2.98, 28.05], [-15.51, 1.02, 27.32], [-1.1, 2.96, 26.66], [-1.64, 5.76, 26.12], [-14.85, 4.69, 25.91], [-14.32, 1.89, 25.37], [-12.83, 3.73, 24.71], [-0.88, 1.82, 24.1], [-0.3, 4.41, 23.38], [-13.62, 0.01, 23.4], [-13.97, 2.77, 22.67], [-15.55, 0.93, 22.23], [-0.41, 3.18, 20.7], [-2.66, 4.53, 20.13], [-13.99, 4.77, 20.69], [-13.64, 1.96, 20.05], [-12.87, 2.21, 17.54], [-6.18, 2.86, 31.74], [-6.86, 0.25, 31.2], [-4.36, 4.89, 31.04], [-3.77, 1.92, 30.77], [-2.39, 3.82, 30.14], [-6.11, 1.93, 29.22], [-5.73, 4.69, 28.7], [-3.03, 0.18, 28.58], [-3.51, 2.98, 28.05], [-4.94, 1.02, 27.32], [-6.39, 2.96, 26.66], [-6.92, 5.76, 26.12], [-4.28, 4.69, 25.91], [-3.75, 1.89, 25.37], [-2.3, 3.86, 24.74], [-6.38, 1.93, 24.02], [-5.52, 4.65, 23.5], [-2.63, 5.69, 22.75], [-3.0, 2.98, 22.53], [-4.73, 1.17, 22.55], [-7.08, 4.27, 21.36], [-7.35, 7.04, 21.14], [-5.07, 5.83, 20.21], [-2.69, 1.65, 20.16], [0.31, 5.24, 16.47], [-11.47, 2.86, 31.74], [-12.15, 0.25, 31.2], [-9.65, 4.89, 31.04], [-9.06, 1.92, 30.77], [-7.68, 3.82, 30.14], [-11.4, 1.93, 29.22], [-11.01, 4.69, 28.7], [-8.31, 0.18, 28.58], [-8.79, 2.98, 28.05], [-10.22, 1.02, 27.32], [-11.67, 2.96, 26.66], [-12.21, 5.76, 26.12], [-9.56, 4.69, 25.91], [-9.03, 1.89, 25.37], [-7.68, 3.86, 24.62], [-11.38, 1.86, 23.96], [-10.9, 4.76, 23.61], [-8.44, 5.79, 23.32], [-9.09, 2.9, 22.65], [-9.9, 1.85, 20.36], [-11.61, 3.45, 21.33], [-11.82, 6.27, 21.56], [-9.5, 5.03, 20.74], [-8.13, 3.12, 18.99], [-6.13, 3.3, 17.2]], "largest_force_eV_per_A": 0.127}, "notes_on_the_results": {"known_limit": "The crystals have begun to react or mix, which the values include, where atoms have lost at least half of their shortest bonds to their own crystal and are bonded to the other: 1 La of LaMg (from Mg to Pd) and 3 Se of Pd₄Se (from Pd to Mg). Where a line on other endings gives only their values, their warnings weren't printed. Such an ending may have a field, charge in its bands, next to no gap or rearranged atoms, as about half of those in a test of junctions did.", "warnings": ["The interface has rearranged, moving an atom of La in LaMg by 4.0 Å and an atom of Se in Pd₄Se by 4.2 Å. The work includes that, and another search could end elsewhere.", "Relaxation hadn't settled in the joined cell (0.13 eV/Å)."]}, "run_times": ["structure search with the learned potential PET-MAD and D3 (115 atoms): 289 s on 16 vCPUs (AMD EPYC).", "r²SCAN+rVV10 relaxation of a slab in our DFT code, 7 runs (40 to 115 atoms): 37 to 3,693 s each on 16 vCPUs (AMD EPYC, Intel Xeon).", "r²SCAN+rVV10 single point of a slab in our DFT code, 5 runs (40 to 115 atoms): 31 to 327 s each on 16 vCPUs (AMD EPYC, Intel Xeon)."]}